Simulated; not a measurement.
{"formula": "Ca4CdO5", "space_group": "C2/m", "property": "refractive index and optical absorption", "method": {"name": "r²SCAN by independent particles, moved to HSE06's gap, without excitons, local fields, phonons or spin–orbit coupling", "program": "dft", "known_error": "In our tests on 54 crystals with direct gaps over 1.2 eV, it missed the refractive index measured below the gap by 3% on average, while Abbe numbers were about a quarter too high, and absorption near the edge was often only half the measured."}, "notes": ["The remaining notes are on the crystal's structure and ground state.", "The gap in r²SCAN is typically 20 to 30% too narrow, by our tests."], "values": {"refractive_index_at_long_wavelengths": 1.9, "electronic_permittivity": 3.59, "refractive_index_at_589_nm": 1.93, "birefringence_at_long_wavelengths": 0.003, "birefringence_at_589_nm": 0.003, "abbe_number": 35, "onset_of_direct_absorption_at_1_per_μm_eV": 4.66, "onset_above_band_gap_eV": 0.16, "onset_of_direct_absorption_at_10_per_μm_eV": 5.33, "direct_absorption_at_589_nm_per_μm": 0, "efficiency_of_an_ideal_solar_cell_0.5_μm_thick_by_direct_absorption_percent": 0.0}, "structure": {"cell": {"a": 11.171, "b": 3.384, "c": 8.252, "beta": 119.39}, "sites": [["Ca", "4i", 0.2023, 0, 0.801], ["Ca", "4i", 0.4019, 0, 0.6042], ["Cd", "2a", 0, 0, 0], ["O", "2c", 0, 0, 0.5], ["O", "4i", 0.2015, 0, 0.3021], ["O", "4i", 0.3986, 0, 0.1002]], "relaxed_in": "r²SCAN", "starting_structure": "a calculated one from the Alexandria database"}, "ground_state": {"method": "r²SCAN", "program": "dft", "energy_above_hull_meV_per_atom": 0, "magnetic_order": "none"}, "notes_on_the_results": {"notes": ["Every transition is moved up by 0.94 eV, which makes the least direct gap 4.66 eV, as in HSE06. The band gap in HSE06 is 4.50 eV, and without phonons nothing is absorbed between the two.", "The transition across r²SCAN's least direct gap, at Γ, is allowed: its Kane energy 2|p|²/m is 5.75 eV, as a mean over polarisations. That is summed over the 3 transitions within about 0.03 eV of the lowest.", "The polarisations' onsets lie close together: their spread, from where one reaches 1 per μm to where all do, is 0.01 eV.", "Up to 12 eV, the mean ε₂, smoothed by 0.1 eV, has peaks of 3.8 at 7.9 eV, 4.0 at 8.8 eV and 4.5 at 11.0 eV.", "The onsets share the error of HSE06's gap. In our tests on crystals other than halides to which it gave 4 to 6 eV, HSE06 missed 14 measured band gaps by 0.4 eV on average, nearly always too narrow, and 28 edges of absorption by as much, either way."]}, "run_times": {"this_property": ["HSE06 single point with band energies (10 atoms, 54 k-points, bands at 5 k-points): 17 s on 16 vCPUs (Intel Xeon).", "r²SCAN single point with independent-particle optics (10 atoms, 120 k-points, 60-point k-mesh for the optics, 95 bands, k·p interpolation between the k-points): 69 s on 4 vCPUs (Intel Xeon).", "r²SCAN single point with independent-particle optics (10 atoms, 120 k-points, 1 k-point for the optics, 38 empty bands): 18 s on 4 vCPUs (Intel Xeon).", "Together these used 10 vCPU-minutes."]}}